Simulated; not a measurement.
{"formula": "K3B6O10Br", "space_group": "R3m", "property": "relaxed structure and ground state", "method": {"name": "PBE0", "program": "dft", "in_general": "The crystal is relaxed with density functional theory in a plane-wave PAW code, using PBE0, a hybrid functional with a quarter of exact exchange, with spin. DFT starts from a learned potential's guess (PET-MAD or PET-OMat) where that lies near the starting structure, and from the starting structure too where the guess goes far. A few collinear magnetic orders are tried wherever a moment survives, and the relaxation keeps the starting symmetry unless such an order lowers it. All this is at 0 K, for perfectly ordered crystals, without zero-point energy, spin–orbit coupling, a Hubbard U or long-range dispersion forces. Here r²SCAN relaxes each crystal first and searches its magnetic orders. PBE0 then relaxes it again on a coarser k-mesh, and its energy is corrected to the usual mesh by the change that r²SCAN shows between the two. In HSE06, where we tested it, that leaves an error of about 2 meV per atom in an insulator, and up to 20 in a metal. Where both functionals give a crystal no moments and a gap of over 0.15 eV, and r²SCAN shows that the coarser mesh displaces its structure, that is corrected in the same way."}, "structure": {"cell": {"a": 10.108, "c": 8.974}, "sites": [["K", "9b", 0.153, 0.847, 0], ["B", "9b", 0.1493, 0.8507, 0.5524], ["B", "9b", 0.246, 0.754, 0.3356], ["O", "3a", 0, 0, 0.6649], ["O", "9b", 0.2207, 0.7793, 0.4896], ["O", "18c", 0.1011, 0.4337, 0.2568], ["Br", "3a", 0, 0, 0.2152]], "relaxed_in": "PBE0", "starting_structure": "a measured one from the Crystallography Open Database", "before_relaxation": {"space_group": "R3m", "cell": {"a": 10.125, "c": 8.869}, "sites": [["K", "9b", 0.1531, 0.8469, 0], ["B", "9b", 0.1499, 0.8501, 0.5553], ["B", "9b", 0.2463, 0.7537, 0.3378], ["O", "3a", 0, 0, 0.6652], ["O", "9b", 0.2218, 0.7782, 0.4939], ["O", "18c", 0.1006, 0.4331, 0.2584], ["Br", "3a", 0, 0, 0.2214]]}}, "values": {"volume_Å3_per_atom": 13.23, "density_g_per_cm3": 2.65, "formation_energy_eV_per_atom": -2.462, "band_gap_eV": 7.39, "least_direct_gap_eV": 7.39, "magnetic_order": "none"}, "measured": ["Measured at an unlisted temperature: a = 10.125 Å and c = 8.869 Å (Xia et al., Journal of Applied Crystallography, 2016; COD 2300613). The relaxed volume is 0.8% larger. In the measured cell, the relaxed fractional coordinates put every atom within 0.04 Å of its measured place."], "notes_on_the_results": {"notes": ["Relaxed K₃B₆O₁₀Br: space group R3m, 20 atoms in the primitive cell, 13.23 Å³ per atom, 2.65 g/cm³", "Neighbours: K has 6 O (2 at 2.80, 2 at 2.82 and 2 at 2.88 Å) and 2 Br at 3.30 and 3.33 Å. B1 has 3 O (2 at 1.36 and 1 at 1.37 Å). B2 has 4 O (1 at 1.45, 2 at 1.46 and 1 at 1.53 Å). O1 has 3 B at 1.53 Å. O2 and O3 have 2 B at 1.36 to 1.46 Å (125 to 132° apart) and 2 K at 2.80 to 2.88 Å. Br has 6 K (3 at 3.30 and 3 at 3.33 Å). The shortest K–B distance is 3.16 Å.", "Formation energy: −2.462 eV per atom, from bcc K (space group Im-3m), α-rhombohedral B (space group R-3m), O₂ molecules and solid Br₂ (space group Cmce).", "Magnetism: no moments.", "r²SCAN had relaxed the crystal to 13.08 Å³ per atom.", "Band gap (PBE0): 7.39 eV, direct, at Γ. On this structure r²SCAN's gap is 5.92 eV, and direct."]}, "run_times": {"this_calculation": ["r²SCAN single point, 4 runs (20 atoms): from 6 s (3×3×3 k-mesh) to 19 s (54 k-points, spin-polarised) on 4 vCPUs (AMD EPYC), summing to 53 s.", "r²SCAN relaxation (20 atoms, 54 k-points, 5 steps): 6 s on 16 vCPUs (AMD EPYC).", "PBE0 relaxation (20 atoms, 3×3×3 k-mesh, 5 steps): 25 s on 16 vCPUs (AMD EPYC).", "r²SCAN single point with band energies (20 atoms, 54 k-points, bands at 39 k-points): 20 s on 16 vCPUs (Intel Xeon).", "r²SCAN single point with band energies (20 atoms, 54 k-points, bands at 3 k-points): 8 s on 4 vCPUs (AMD EPYC).", "PBE0 single point (20 atoms, 3×3×3 k-mesh): 35 s on 16 vCPUs (Intel Xeon).", "Together these used 27 vCPU-minutes."]}}